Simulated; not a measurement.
{"formula": "C12H6N4O2Zn", "space_group": "Pc", "property": "orbital make-up of the electronic states", "method": {"name": "r²SCAN+rVV10, with Löwdin's projections of the states", "program": "our DFT code", "known_error": "In our tests on 61 crystals, our DFT code and VASP agreed within 0.05 eV on a centre and 1 point on a share nine times in ten, but another choice of orbitals often changes a share by 10 to 60% of itself, and typically moves a centre by 0.1 eV, or by 0.3 for an early metal's d and 0.7 for a metal's p."}, "notes": ["Our DFT code projects the states on free atoms' orbitals, made orthogonal by Löwdin's method, and our own script averages over energy, so counts and shares are approximate.", "A shell's centre is the mean energy of the middle 80% of its filled states, over all its element's atoms, and its marks are the means around their 10% and 90% points. Its count includes its share of the bonds, so a formally empty shell has one too.", "In our tests against measurement (in arXiv:1505.05245 and arXiv:2007.11150), r²SCAN put the d states of Zn and Cd 1.6 to 3.2 eV too high.", "Energies are from the valence-band top, and states are counted down to −12 eV, or −17 for Zn 3d. A shell may have gaps between its marks, so its centre is a mean and needn't be a level. Weight in a distant band can pull a mark far out, and the centre too.", "The shares of the highest filled and the lowest empty state are means over any states that are degenerate with them. Those within 0.3 eV can differ, since a flatter band nearby can outweigh that state.", "The rest of the states lies in shells that aren't named, such as most elements' outer s, or in no orbital, as between the atoms. Most metals' empty p shells aren't projected on, so their neighbours' counts and shares take in part of that weight.", "The remaining notes are on the crystal's structure and ground state.", "The gap in r²SCAN+rVV10 is typically 20 to 30% too narrow, by our tests."], "caution": "Some of these results are doubtful; see the notes after them.", "values": {"filled_shells": {"Zn 3d": {"electrons_per_atom": 9.9, "centre_eV": -5.62, "lower_mark_eV": -7.1, "upper_mark_eV": -3.7}, "C 2p": {"electrons_per_atom": 2.6, "centre_eV": -5.16, "lower_mark_eV": -9.8, "upper_mark_eV": -1.4}, "O 2p": {"electrons_per_atom": 4.8, "centre_eV": -4.29, "lower_mark_eV": -8.6, "upper_mark_eV": -1.8}, "N 2p": {"electrons_per_atom": 3.3, "centre_eV": -4.98, "lower_mark_eV": -10.6, "upper_mark_eV": -2.2}, "H 1s": {"electrons_per_atom": 0.7, "centre_eV": -6.1, "lower_mark_eV": -10.1, "upper_mark_eV": -3.3}}, "shares_within_0.3_eV_of_the_valence_band_top_percent": {"C 2p": 93, "N 2p": 4, "O 2p": 2, "the rest": 1}, "shares_within_0.3_eV_of_the_conduction_band_bottom_percent": {"C 2p": 79, "N 2p": 11, "O 2p": 7, "the rest": 4}, "shares_of_the_highest_filled_state_percent": {"C 2p": 93, "N 2p": 4, "O 2p": 3, "the rest": 1}, "shares_of_the_lowest_empty_state_percent": {"C 2p": 80, "N 2p": 9, "O 2p": 7, "the rest": 3}}, "structure": {"cell": {"a": 4.766, "b": 10.628, "c": 10.413, "beta": 100.11}, "sites": [["Zn", "2a", -0.0048, 0.1453, -0.0009], ["C", "2a", 0.0223, 0.041, 0.7297], ["C", "2a", 0.0879, 0.7317, 0.2223], ["C", "2a", 0.1439, 0.5015, 0.2208], ["C", "2a", 0.1538, 0.1503, 0.6805], ["C", "2a", 0.2046, 0.3774, 0.6764], ["C", "2a", 0.2509, 0.3965, 0.1707], ["C", "2a", 0.3404, 0.1382, 0.5892], ["C", "2a", 0.3864, 0.6348, 0.0817], ["C", "2a", 0.4247, 0.4079, 0.0743], ["C", "2a", 0.4509, 0.2434, 0.5403], ["C", "2a", 0.4966, 0.475, 0.5332], ["C", "2a", 0.5352, 0.2932, 0.0195], ["O", "2a", 0.398, 0.1908, 0.0115], ["O", "2a", 0.7757, 0.301, 0.9837], ["N", "2a", 0.8126, 0.0776, 0.3524], ["N", "2a", 0.83, 0.1407, 0.2488], ["N", "2a", 0.9311, 0.0364, 0.8442], ["N", "2a", 0.9605, 0.0691, 0.1692], ["H", "2a", 0.0107, 0.4934, 0.2949], ["H", "2a", 0.2059, 0.3041, 0.2061], ["H", "2a", 0.3986, 0.0457, 0.5583], ["H", "2a", 0.5924, 0.233, 0.4701], ["H", "2a", 0.6355, 0.4672, 0.4616], ["H", "2a", 0.9368, 0.2796, 0.788]], "relaxed_in": "r²SCAN+rVV10", "starting_structure": "a measured one from the Crystallography Open Database"}, "ground_state": {"method": "r²SCAN+rVV10", "program": "our DFT code", "energy_above_hull_meV_per_atom": 232, "magnetic_order": "none"}, "notes_on_the_results": {"notes": ["What a shell has below the lowest energy that is counted, as in the 2s bands of N, O and F, is left out, so its count can be short. That limit may run through a band here, so the marks and centres of N 2p and H 1s may depend on it."]}, "run_times": {"this_property": ["Our DFT code, r²SCAN+rVV10 single point with density of states (50 atoms, 54 k-points, 432-point k-mesh for the density of states): 3.8 min on 16 vCPUs (AMD EPYC)."]}}